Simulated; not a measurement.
{"formula": "P2Se2O9", "space_group": "Cc", "property": "electric field gradients and quadrupole couplings", "method": {"name": "r²SCAN", "program": "dft", "known_error": "In our tests on 74 crystals, 83 quadrupole couplings of various elements lay typically 10% from the measured ones, and within 25% four times in five, though small ones can be far off."}, "notes": ["The gradients are for atoms at rest. Vzz is the tensor's principal value of largest size. A coupling is the size of eQVzz/h, for the isotope's tabulated quadrupole moment Q (Stone, IAEA, INDC(NDS)-0833, 2021). A site's number counts its element's sites in the structure's order.", "The remaining notes are on the crystal's structure and ground state.", "The gap in r²SCAN is typically 20 to 30% too narrow, by our tests."], "caution": "Some of these results are doubtful; see the notes after them.", "values": {"sites": {"P1": {"Vzz_1e21_V_per_m2": -2.69, "asymmetry": 0.77}, "P2": {"Vzz_1e21_V_per_m2": 4.45, "asymmetry": 0.71}, "Se1": {"Vzz_1e21_V_per_m2": -21.3, "asymmetry": 0.39}, "Se2": {"Vzz_1e21_V_per_m2": -25.9, "asymmetry": 0.27}, "O1": {"Vzz_1e21_V_per_m2": 10.3, "asymmetry": 0.37, "Vzz_axis": "at 16° to its shortest bond (to P)", "isotope": "17O", "quadrupole_coupling_size_MHz": 6.37, "highest_NQR_line_MHz": 1.86}, "O2": {"Vzz_1e21_V_per_m2": 14.6, "asymmetry": 0.51, "Vzz_axis": "at 35° to its shortest bond (to P)", "isotope": "17O", "quadrupole_coupling_size_MHz": 9.03, "highest_NQR_line_MHz": 2.59}, "O3": {"Vzz_1e21_V_per_m2": 8.41, "asymmetry": 0.53, "Vzz_axis": "at 15° to its shortest bond (to P)", "isotope": "17O", "quadrupole_coupling_size_MHz": 5.2, "highest_NQR_line_MHz": 1.49}, "O4": {"Vzz_1e21_V_per_m2": 13.1, "asymmetry": 0.58, "Vzz_axis": "at 33° to its shortest bond (to P)", "isotope": "17O", "quadrupole_coupling_size_MHz": 8.1, "highest_NQR_line_MHz": 2.3}, "O5": {"Vzz_1e21_V_per_m2": 13.0, "asymmetry": 0.37, "Vzz_axis": "at 24° to its shortest bond (to P)", "isotope": "17O", "quadrupole_coupling_size_MHz": 8.07, "highest_NQR_line_MHz": 2.36}, "O6": {"Vzz_1e21_V_per_m2": 12.2, "asymmetry": 0.65, "Vzz_axis": "at 26° to its shortest bond (to P)", "isotope": "17O", "quadrupole_coupling_size_MHz": 7.54, "highest_NQR_line_MHz": 2.11}, "O7": {"Vzz_1e21_V_per_m2": 10.4, "asymmetry": 0.72, "Vzz_axis": "at 28° to its shortest bond (to P)", "isotope": "17O", "quadrupole_coupling_size_MHz": 6.45, "highest_NQR_line_MHz": 1.79}, "O8": {"Vzz_1e21_V_per_m2": 12.5, "asymmetry": 0.39, "Vzz_axis": "at 17° to its shortest bond (to P)", "isotope": "17O", "quadrupole_coupling_size_MHz": 7.75, "highest_NQR_line_MHz": 2.26}, "O9": {"Vzz_1e21_V_per_m2": 19.4, "asymmetry": 0.83, "Vzz_axis": "at 23° to its shortest bond (to Se)", "isotope": "17O", "quadrupole_coupling_size_MHz": 12.0, "highest_NQR_line_MHz": 3.26}}}, "structure": {"cell": {"a": 5.175, "b": 13.237, "c": 9.312, "beta": 103.19}, "sites": [["P", "4a", 0, 0.0973, 0], ["P", "4a", 0.066, 0.1876, 0.5842], ["Se", "4a", 0.0278, 0.4627, 0.0449], ["Se", "4a", 0.2495, 0.1985, 0.2936], ["O", "4a", 0.01, 0.204, 0.9454], ["O", "4a", 0.0151, 0.1863, 0.4085], ["O", "4a", 0.0384, 0.2922, 0.6418], ["O", "4a", 0.0669, 0.0952, 0.1736], ["O", "4a", 0.1979, 0.027, 0.947], ["O", "4a", 0.2181, 0.4466, 0.4419], ["O", "4a", 0.3513, 0.1473, 0.6399], ["O", "4a", 0.3644, 0.3861, 0.1244], ["O", "4a", 0.4888, 0.1071, 0.3776]], "relaxed_in": "r²SCAN", "starting_structure": "a guess, made by putting other elements into another crystal's structure, and relaxing or resizing it with learned potentials"}, "ground_state": {"method": "r²SCAN", "program": "dft", "energy_above_hull_meV_per_atom": 36, "magnetic_order": "none"}, "notes_on_the_results": {"notes": ["By Löwdin's projections, O2's p orbital along the axis of Vzz holds 1.41 electrons, and the two across it 1.78 each on average; O4's p orbital along the axis of Vzz holds 1.43 electrons, and the two across it 1.78 each on average; O9's p orbital along the axis of Vzz holds 1.29 electrons, and the two across it 1.77 each on average. These counts move charge from anions to cations, so they compare only between sites with like neighbours, and to about 0.03 electron. In our tests such counts followed large changes of a gradient, but not always those of about 10%.", "Where the asymmetry is near 1, Vzz's sign and axis say little."]}, "run_times": {"this_property": ["r²SCAN single point with electric field gradients (26 atoms, 128 k-points): 18 s on 16 vCPUs (AMD EPYC).", "r²SCAN single point (26 atoms, 128 k-points): 22 s on 16 vCPUs (AMD EPYC).", "Together these used 11 vCPU-minutes."]}}